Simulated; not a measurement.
{"formula": "AgBiSeS", "space_group": "P6_3mc", "property": "Pockels effect", "method": {"name": "r²SCAN perturbation theory for χ⁽²⁾, the Raman tensors and the Born charges, and r²SCAN+rVV10 finite displacements for the vibrations at Γ, in a clamped cell at 0 K and at low optical frequency", "program": "The DFT code, with our own scripts for combining those by Veithen, Gonze and Ghosez's formula", "known_error": "In our tests on three crystals whose gaps in r²SCAN are under 1.5 eV, CdSe's r was 0.9 times the measured one, GaAs's 1.4 times, and CuCl's had the wrong sign."}, "notes": ["r is in Voigt's notation, with x along a and z along c. Symmetry gives the entries that aren't listed, and all change sign in the inverted crystal.", "Each largest value is over all polarisations of the light and directions of the field. The field's sense, which isn't given, is the one that makes r positive, and its parts' signs follow that.", "A field E changes the refractive index n by −n³rE/2.", "If spin–orbit coupling, which this response leaves out, makes the real gap narrower than r²SCAN's is without it, the electrons' response is probably larger, and if it closes or inverts the gap these values don't hold.", "Where a cation has a lone pair, as Pb, Bi and Sn can, r²SCAN can greatly overstate the polar distortion, as it did in PbTiO₃ and Sn₂P₂S₆.", "The tests that give the known error had no compound of Bi.", "The remaining notes are on the crystal's structure and ground state.", "r²SCAN+rVV10 puts Cu's and Ag's filled d levels too high, so such a compound's gap is typically 0.6 to 1.1 eV too narrow, and can close.", "With spin–orbit coupling a gap in r²SCAN+rVV10 is usually too narrow, so it needn't be nearer the real one than the gap without."], "structure": {"cell": {"a": 4.143, "c": 13.876}, "sites": [["Ag", "2a", 0, 0, 0], ["Bi", "2b", "1/3", "2/3", 0.2227], ["Se", "2b", "1/3", "2/3", 0.5909], ["S", "2a", 0, 0, 0.3233]], "relaxed_in": "r²SCAN+rVV10", "starting_structure": "a calculated one from the Alexandria database"}, "values": {"largest_r_pm_per_V": 3.89, "largest_n3r_pm_per_V": 156, "largest_n3r_over_the_permittivity_along_the_field_pm_per_V": 3.21, "of_the_largest_r": {"light_polarised": "at θ = 45° from z, at any φ", "field": "at θ = 86° from z and at the light's φ plus 180°", "electrons_part_pm_per_V": 2.78, "ions_part_pm_per_V": 1.12, "clamped_permittivity_along_the_field": 73.8, "vibrations_that_give_most": [{"frequency_cm-1": 55, "part_pm_per_V": 1.76, "kinetic_energy": "46% on Ag and 44% on Bi"}, {"frequency_cm-1": 88, "part_pm_per_V": -1.48, "kinetic_energy": "50% on Se, 27% on Ag and 17% on S"}, {"frequency_cm-1": 193, "part_pm_per_V": 0.8, "kinetic_energy": "75% on S and 21% on Se"}]}, "of_the_largest_n3r": {"light_polarised": "at θ = 54° from z, at any φ", "field": "at θ = 88° from z and at the light's φ plus 180°", "refractive_index": 3.486, "r_pm_per_V": 3.69, "electrons_part_pm_per_V": 2.63, "ions_part_pm_per_V": 1.06, "vibrations_that_give_most": [{"frequency_cm-1": 55, "part_pm_per_V": 1.68, "kinetic_energy": "46% on Ag and 44% on Bi"}, {"frequency_cm-1": 88, "part_pm_per_V": -1.41, "kinetic_energy": "50% on Se, 27% on Ag and 17% on S"}]}, "of_the_largest_n3r_over_the_permittivity": {"light_polarised": "at θ = 47° from z, at any φ", "field": "at θ = 22° from z and at the light's φ plus 180°", "refractive_index": 3.389, "r_pm_per_V": 1.65, "electrons_part_pm_per_V": 0.78, "ions_part_pm_per_V": 0.87, "clamped_permittivity_along_the_field": 20.0, "vibrations_that_give_most": [{"frequency_cm-1": 148, "part_pm_per_V": 1.26, "kinetic_energy": "74% on Se and 26% on Bi"}, {"frequency_cm-1": 293, "part_pm_per_V": -0.84, "kinetic_energy": "92% on S"}]}, "r_pm_per_V": {"r51": 3.88, "r33": -0.76, "r13": 0.21}, "electrons_parts_pm_per_V": {"r51": 2.79, "r33": -1.49, "r13": 1.8}, "ions_parts_pm_per_V": {"r51": 1.09, "r33": 0.72, "r13": -1.58}, "refractive_indices_for_light_polarised": {"across c": 3.805, "along c": 3.051}}, "ground_state": {"method": "r²SCAN+rVV10", "program": "dft", "energy_above_hull_meV_per_atom": 24, "magnetic_order": "none"}, "notes_on_the_results": {"notes": ["The electrons' response keeps r²SCAN's own gap, which is about 1.0 eV on its k-mesh, though a mesh can miss the band edges. The cell is clamped, as above its acoustic resonances, so the part that a piezoelectric strain adds is left out."]}, "run_times": {"this_property": ["r²SCAN DFPT Raman tensors and χ⁽²⁾ with their ground state (8 atoms, 72 k-points, 1,280-point k-mesh for the density and further k-points of its own for the field's response): 5.5 min on 16 vCPUs (AMD EPYC).", "r²SCAN+rVV10 finite-difference Γ-point phonons with their ground state (8 atoms, 192 k-points): 37 s on 16 vCPUs (AMD EPYC).", "r²SCAN DFPT permittivity and Born charges with their ground state (8 atoms, 192 k-points, 676-point k-mesh for the density and further k-points of its own for the field's response): 82 s on 16 vCPUs (AMD EPYC).", "Together these used 2.0 vCPU-hours."]}}